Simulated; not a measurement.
{"formula": "Sr3Ru2O7", "space_group": "I4/mmm", "property": "lattice thermal conductivity", "of": {"temperature_K": 300}, "method": {"name": "harmonic phonons by finite displacements in r²SCAN", "program": "Our DFT code for the forces and phonopy 4.13 for the interpolation, with our own scripts for the force constants and sums", "known_error": "In our tests of r²SCAN, 11 of 136 crystals with a measured structure had an imaginary mode, and in 7 crystals whose lowest mode was at 20i to 73i cm⁻¹, VASP's lay within 9 cm⁻¹ of it."}, "notes": ["The electrons are smeared by 0.15 eV, which weakens any anomaly that comes from the Fermi surface.", "The k-points can move a metal's low modes far: in our tests a denser mesh raised one by half in one metal, and made a large imaginary one real in another.", "The spectrum is that of this magnetic state, and weak moments that the real metal lacks could hide an instability.", "Wavevectors q are in the reciprocal axes of the conventional cell.", "The remaining notes are on the crystal's structure and ground state.", "A real form can lie above another if it is made at high pressure or temperature. DFT can also misrank two forms, as r²SCAN puts rutile above anatase, and hcp Co above bcc.", "Without a U, r²SCAN can turn an insulating oxide or halide with moments into a metal.", "r²SCAN can give a metal moments that are too large, or that the real one lacks, and can choose the wrong order."], "caution": "Some of these results are doubtful; see the notes after them.", "values": {"conductivity_W_per_m_K": null}, "structure": {"cell": {"a": 3.942, "c": 20.278}, "sites": [["Sr", "2a", 0, 0, 0], ["Sr", "4e", 0, 0, 0.1837], ["Ru", "4e", 0, 0, 0.4024], ["O", "2b", 0, 0, 0.5], ["O", "4e", 0, 0, 0.3043], ["O", "8g", 0, 0.5, 0.0963]], "relaxed_in": "r²SCAN", "starting_structure": "a calculated one from the Materials Project"}, "ground_state": {"method": "r²SCAN", "program": "our DFT code", "energy_above_hull_meV_per_atom": 6, "magnetic_order": "ferromagnetic", "kind_of_order_is_decided_in_this_method": false}, "notes_on_the_results": {"notes": ["No conductivity was calculated, since the Boltzmann equation needs every phonon to be real.", "The imaginary modes weren't calculated again with more k-points, although too few can make one where the bands are steep.", "There are imaginary modes at 2 of the 4 wavevectors that were calculated. The lowest calculated mode is 128i cm⁻¹ at q = (1/2, 1/2, 0). It has 100% of its kinetic energy on O, and moves the atoms mostly perpendicular to c. O moves furthest. So in r²SCAN the crystal would distort at 0 K, but that functional can invent such a mode in a magnetic metal. In our test it gave a stable ferromagnet (hcp Co) a mode of about 250i cm⁻¹ in two codes, where PBEsol has a real one at 266 cm⁻¹.", "The remaining notes are on the crystal's structure and ground state.", "The crystal lies 6 meV per atom above another structure of this formula, one from the Materials Project in space group Ccce.", "The magnetic order is undecided, since the lowest states are too close to rank with confidence.", "The ground state leaves out spin–orbit coupling, which is strong on Ru, and can change or remove the moments, and with them the order and any gap."]}, "run_times": {"this_property": ["Our DFT code, r²SCAN single point (12 atoms, 512 k-points, spin-polarised): 70 s on 4 vCPUs (Intel Xeon Platinum 8259CL).", "Our DFT code, r²SCAN single point, 37 runs (spin-polarised): from 32 s (12 atoms, 512 k-points) to 1.8 min (24 atoms, 256 k-points) on 16 vCPUs (AMD EPYC), summing to 43 min.", "phonopy, phonon spectrum and thermal properties from given force constants (12 atoms): 2 s on 4 vCPUs (AMD EPYC).", "phonopy, phonon density of states from given force constants (12 atoms): 1 s on 4 vCPUs (AMD EPYC).", "Together these used 11 vCPU-hours."]}}